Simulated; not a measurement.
{"material": "amorphous Hf₄₈Al₂₅La₁₆Ti₁₁ oxide", "nominal_atomic_percent": {"Al": 8.94, "Hf": 17.17, "La": 5.72, "O": 64.22, "Ti": 3.94}, "how_its_cells_were_made": "The learned potential PET-MAD-S 1.6 cooled 6 melts of about 99 atoms (starting temperature 4100 to 4500 K) at 90 to 99 K/ps, with its pressure corrected to DFT's, to 45% of their starting temperature, and then to 300 K in a few ps. VASP, in r²SCAN+rVV10 without spin, then relaxed each glass's atoms and volume at 0 K. Springs kept the hot anions from pairing. So fast a quench leaves more disorder than a real glass has, and the composition may really crystallise or unmix.", "cells": 6, "density": {"method": "The volume that VASP's r²SCAN+rVV10 gave after the learned potential's quench.", "known_error": "It was 4% from the measured density (root mean square) in 45 oxide glasses and dense films.", "g_per_cm3": 6.88}, "thermal_conductivity": {"method": "Calculated by the harmonic theory of Allen and Feldman, in r²SCAN+rVV10 without spin, by our plane-wave PAW DFT code. That relaxed each cell's atoms again at its volume, to 0.003 eV/Å, and found its force constants by perturbation theory, at 500 eV and Γ. They were interpolated to 4×4×4 wavevectors, with the long-ranged forces of the Born charges. A mode's diffusivity sums its couplings to the others by the heat flux, and we gave that sum's delta function a Gaussian's standard deviation of 1.1 to 1.2 meV, which is four spacings of the lower half of the modes. The modes have Bose–Einstein statistics, and the structure is frozen at every temperature. Anharmonicity, the long free paths of sound waves, any electrons' heat and a film's interfaces are left out.", "known_error": "It usually reads low, and it failed its check on films. For about 55 bulk oxide glasses at room temperature, it gave a median 0.8 of the measured value, and 0.65 to 1.1 for eight in ten. About a quarter of those were measured as diffusivities, which we multiplied by our own heat capacities. For 19 oxide and nitride films the median was 0.8 too, but that range was 0.5 to 1.6, and it predicted the changes between one laboratory's films no better than assuming none. In–Zn and In–Ga–Zn oxides read 0.45 to 0.75, and no oxide of Hf or Zr could be checked. Other temperatures are nearly unchecked, and the cold values can be much lower still, as Si₃N₄'s was at 100 K.", "numerical_tests": "In tests on three to fourteen oxide cells each, other k-points, a higher cutoff or HSE06 moved the value at 300 K by under 2%. Twice the atoms moved Al₂O₃'s by 2%, and SiO₂'s by −1 ± 8%. VASP's force constants, with our own sum, agreed within 3% in two cells.", "cautions": ["Some of these results are doubtful; see the notes after them."], "at_300_k_w_per_m_k": 0.786, "its_standard_error_over_the_cells": 0.01, "by_cell_at_300_k_w_per_m_k": {"1": 0.802, "2": 0.753, "3": 0.841, "4": 0.767, "5": 0.797, "6": 0.756}, "thermal_diffusivity_at_300_k_mm2_per_s": 0.328, "by_temperature_w_per_m_k": {"100 K": 0.369, "150 K": 0.519, "200 K": 0.636, "250 K": 0.723, "300 K": 0.786, "400 K": 0.867, "500 K": 0.912, "600 K": 0.94}, "notes_on_the_results": {"cautions": ["In cell 3, some interpolated modes away from Γ are imaginary, and are left out."]}}, "minimum_thermal_conductivity": {"method": "Cahill and Pohl's formula, for comparison, with the speeds of sound from Voigt's averages of VASP's r²SCAN+rVV10 elastic constants. For those a learned potential proposed how the ions follow a strain.", "known_error": "For about 75 oxides and nitrides, the value at 300 K was a median 1.0 times the measured one, and 0.7 to 1.6 for eight in ten. Such cells' Young's moduli average about a fifth under the measured ones, so the speeds are probably a tenth low.", "longitudinal_and_transverse_speeds_km_per_s": [5.05, 2.65], "at_300_k_w_per_m_k": 0.94, "at_high_temperature_w_per_m_k": 1.1}, "thermodynamics": {"method": "Our harmonic sums over the same r²SCAN+rVV10 modes of our DFT code, at constant volume.", "known_error": "They weren't checked against measurements. They leave out anharmonicity, expansion, the glass transition and the configurational entropy.", "heat_capacity_j_per_g_k": {"100 K": 0.141, "150 K": 0.213, "200 K": 0.271, "250 K": 0.315, "300 K": 0.348, "400 K": 0.39, "500 K": 0.415, "600 K": 0.43}, "vibrational_entropy_at_300_k_j_per_k_and_mole_of_atoms": 19.3, "zero_point_energy_mev_per_atom": 71.1}, "vibrations": {"method": "Our sums over the same harmonic r²SCAN+rVV10 modes and Allen–Feldman diffusivities of our DFT code, with the cells pooled. A participation ratio is 1 where all atoms share a mode's energy equally.", "known_error": "They weren't checked against measurements. In four cells of various glasses, VASP's wavenumbers agreed within about 5 cm⁻¹ (root mean square). So small a cell describes the lowest band poorly, and overstates a localised mode's participation ratio.", "columns": ["per cent of the modes", "their mean diffusivity in mm²/s", "per cent of the conductivity at 300 K", "their mean participation ratio at Γ", "per cent of the infrared intensity at Γ, by the Born charges of every cell"], "by_wavenumber_per_cm": {"0 to 50": [1.7, 0.812, 5.6, 0.13, 0.2], "50 to 100": [7.7, 0.457, 14.3, 0.2, 0.9], "100 to 150": [9.2, 0.369, 13.5, 0.24, 1.6], "150 to 200": [8.0, 0.315, 9.7, 0.32, 3.3], "200 to 250": [7.9, 0.281, 8.3, 0.4, 6.6], "250 to 300": [7.5, 0.29, 7.7, 0.39, 8.6], "300 to 350": [7.2, 0.294, 7.1, 0.37, 9.6], "350 to 400": [7.0, 0.311, 6.9, 0.37, 10.2], "400 to 450": [6.6, 0.301, 5.8, 0.36, 9.7], "450 to 500": [6.7, 0.287, 5.2, 0.33, 10.1], "500 to 550": [6.4, 0.278, 4.5, 0.32, 9.3], "550 to 600": [4.9, 0.299, 3.4, 0.31, 8.1], "600 to 650": [4.4, 0.28, 2.5, 0.28, 5.4], "650 to 700": [3.7, 0.29, 1.9, 0.26, 4.6], "700 to 750": [3.6, 0.269, 1.6, 0.25, 4.1], "750 to 800": [3.2, 0.234, 1.1, 0.19, 3.2], "800 to 850": [2.4, 0.186, 0.6, 0.13, 2.4], "850 to 900": [1.5, 0.139, 0.2, 0.08, 1.6], "900 to 950": [0.4, 0.078, 0.0, 0.03, 0.6], "950 to 1000": [0.1, 0.008, 0.0, 0.03, 0.1]}}, "dielectric_response": {"method": "Perturbation theory in r²SCAN+rVV10 by our DFT code, on a shifted 2×2×2 mesh, with the ions' part from the harmonic modes at Γ. One soft mode can dominate that part in a cell, so these are medians over every cell.", "known_error": "These weren't themselves checked against measurements. In 356 oxide cells both constants were a median 2% above those of a method in VASP, whose static constant erred by about 25% against measured oxides. That one was 1.6 to 1.8 times too high for five of nine films with much La or Zr, and only 0.4 to 0.6 of the four highest measured constants, those of Nb₂O₅, SrTa₂O₆, LaLuO₃ and a bismuth borate.", "electronic_dielectric_constant": 4.03, "static_dielectric_constant": 17.5, "mean_born_charges_e": {"Al": 2.95, "Hf": 4.85, "La": 4.23, "O": -2.37, "Ti": 4.58}}, "run_times": ["r²SCAN+rVV10 relaxation, perturbation theory with a field and Allen–Feldman sums in our DFT code, 6 runs (98 to 103 atoms): 634 to 779 s each on 16 vCPUs (AMD EPYC)."]}